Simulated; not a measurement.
{"formula": "SrCoF6", "space_group": "C2/m", "property": "altermagnetism and spin splitting", "method": {"name": "r²SCAN+U (U = 2.3 eV on Co)", "program": "dft", "known_error": "Its classing of a given order agreed with a second analysis for all 137 antiferromagnets in our tests, so it is as sure as the calculated order and structure."}, "notes": ["These values belong to the calculated collinear order, which may well not be the real one, and another order would have others.", "The remaining notes are on the crystal's structure and ground state.", "In our tests on five chlorides and bromides, the gap in r²SCAN with a U was up to 1.5 eV too narrow. We have tested no fluoride, whose gap may be several eV too narrow.", "r²SCAN+U can choose the wrong magnetic order, or give one to a crystal that really has none.", "With a U, an order of the d orbitals can distort a crystal far more than it really does."], "structure": {"cell": {"a": 6.077, "b": 7.145, "c": 4.614, "beta": 104.02}, "sites": [["Sr", "2a", 0, 0, 0], ["Co", "2d", 0, 0.5, 0.5], ["F", "4i", 0.2224, 0, 0.5705], ["F", "8j", 0.1037, 0.3272, 0.7767]], "relaxed_in": "r²SCAN+U (U = 2.3 eV on Co)", "starting_structure": "a calculated one, made by putting other elements into a structure from the Materials Project or the Crystallography Open Database and relaxing it with the learned potential PET-OMat"}, "values": {"is_altermagnet": false, "largest_spin_moment_within_a_sphere_μB": 0.89}, "ground_state": {"method": "r²SCAN+U", "program": "dft", "energy_above_hull_meV_per_atom": 0, "magnetic_order": "antiferromagnetic"}, "notes_on_the_results": {"notes": ["In the calculated order, spins are opposed in all of the Co–Co pairs at 4.61 Å and in half at 4.69 Å. The real crystal's pattern can be another.", "It isn't an altermagnet, since a translation takes one spin's atoms to the other's, which makes the two spins' bands the same at every k-point. None of the orders that were searched is one.", "The remaining notes are on the crystal's structure and ground state.", "The crystal's structure is within 0.1 Å of space group R-3m.", "The crystal's relaxation began in space group R-3m with 8 atoms in the primitive cell, and didn't keep that symmetry."]}}